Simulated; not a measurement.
{"formula": "HfTi3C4", "space_group": "Pm-3m", "property": "orbital make-up of the electronic states", "method": {"name": "r²SCAN, with Löwdin's projections of the states", "program": "our DFT code", "known_error": "In our tests on 61 crystals, our DFT code and VASP agreed within 0.05 eV on a centre and 1 point on a share nine times in ten, but another choice of orbitals often changes a share by 10 to 60% of itself, and typically moves a centre by 0.1 eV, or by 0.3 for an early metal's d and 0.7 for a metal's p."}, "notes": ["Our DFT code projects the states on free atoms' orbitals, made orthogonal by Löwdin's method, and our own script averages over energy, so counts and shares are approximate.", "A shell's centre is the mean energy of the middle 80% of its filled states, over all its element's atoms, and its marks are the means around their 10% and 90% points. Its count includes its share of the bonds, so a formally empty shell has one too.", "Energies are from the Fermi level, and states are counted down to −17 eV. A shell may have gaps between its marks, so its centre is a mean and needn't be a level. Weight in a distant band can pull a mark far out, and the centre too.", "Densities of states are of both spins, and are converged to about 5%, except beside narrow peaks and in dips. Those at the Fermi level are averaged over about 0.1 eV, so beside a steep edge they take in its tail.", "The rest of the states lies in shells that aren't named, such as most elements' outer s, or in no orbital, as between the atoms. Most metals' empty p shells aren't projected on, so their neighbours' counts and shares take in part of that weight.", "These states are calculated without spin–orbit coupling, which would split Hf 5d."], "structure": {"cell": {"a": 4.419}, "sites": [["Hf", "1a", 0, 0, 0], ["Ti", "3c", 0, 0.5, 0.5], ["C", "1b", 0.5, 0.5, 0.5], ["C", "3d", 0.5, 0, 0]], "relaxed_in": "r²SCAN", "starting_structure": "a calculated one from the Alexandria database"}, "values": {"filled_shells": {"Hf 5d": {"electrons_per_atom": 2.9, "centre_eV": null, "lower_mark_eV": null, "upper_mark_eV": -1.6}, "Ti 3d": {"electrons_per_atom": 2.7, "centre_eV": null, "lower_mark_eV": null, "upper_mark_eV": -1.3}, "C 2p": {"electrons_per_atom": 3.3, "centre_eV": -2.96, "lower_mark_eV": -4.7, "upper_mark_eV": -1.3}}, "states_at_the_fermi_level_per_eV_per_atom": 0.11, "mean_states_per_eV_per_atom_in_ranges_from_the_fermi_level": {"−1.5 to 0 eV": 0.24, "−0.3 to 0 eV": 0.12, "0 to 0.3 eV": 0.12, "0 to 1.5 eV": 0.24}, "shares_at_the_fermi_level_percent": {"C 2p": 51, "Ti 3d": 40, "Hf 5d": 7, "the rest": 3}, "states_at_the_fermi_level_per_eV_per_atom_of_its_element": {"Hf 5d": 0.061, "Ti 3d": 0.12, "C 2p": 0.12}}, "ground_state": {"method": "r²SCAN", "program": "our DFT code", "energy_above_hull_meV_per_atom": 54, "magnetic_order": "none"}, "notes_on_the_results": {"notes": ["Part of Hf 5d lies far down, among the s bands, which pull its lower mark down to −10.6 eV, and can pull its centre too, which comes out at −4.33 eV, so neither is given as a value.", "Part of Ti 3d lies far down, among the s bands, which pull its lower mark down to −7.9 eV, and can pull its centre too, which comes out at −2.92 eV, so neither is given as a value.", "Within 1.5 eV of the Fermi level the density of states, per eV and atom and averaged over about 0.1 eV, is highest (0.45) at the lower end of that range. Within 1.5 eV of the Fermi level it is lowest (0.11) at +0.05 eV."]}, "run_times": {"this_property": ["Our DFT code, r²SCAN single point with density of states (8 atoms, 8×8×8 k-mesh, 15×15×15 k-mesh for the density of states): 12 s on 4 vCPUs (AMD EPYC)."]}}